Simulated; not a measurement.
{"material": "amorphous Hf₄₅Zr₂₃Si₁₈Al₁₄ oxynitride with 23% N", "family": "amorphous high-κ oxides", "design": {"base": "Hf", "second": "Al", "second_percent": 14, "third": "Zr", "third_percent": 23, "fourth": "Si", "fourth_percent": 18, "nitrogen": 23}, "nominal_atomic_percent": {"Al": 5.13, "Hf": 16.48, "N": 14.58, "O": 48.8, "Si": 6.59, "Zr": 8.42}, "method": "One cell of this glass, which learned potentials quenched from the melt and DFT then relaxed. One cell's values scatter about the glass's. Springs kept the hot anions from pairing. So fast a quench leaves more disorder than a real glass has, and the composition may really crystallise or unmix. VASP then calculated the cells in r²SCAN+rVV10 at one k-point, without spin. A cell counts as relaxed if no force is over 0.15 eV/Å. A learned potential proposes how the ions follow a strain or a field, and directions in which it slides are pinned. That can leave one cell's modulus a fifth too high. The moduli are Voigt's averages, an upper bound. Neighbours are counted within 1.32 times the cation's usual distance to its three nearest anions, and their means are over the cations. The mean bond length averages each kind of bond's median. The formation energy is from the elements' crystals and molecules, whose runs had their own cutoff and k-meshes, with no correction. The electrons' responses are plain r²SCAN's. The spectrum is of independent electrons on a finer mesh, with the empty bands raised by HSE06's shift. Tauc's line is fitted where α is 30,000 to 200,000 per cm, and no gap is given where it ends well below the cells' lowest transitions. The index is at 633 nm, from ε∞ in a finite field, with that spectrum's dispersion.", "check_against_measurements": {"summary": "Against measurements on dense films and bulk glasses of oxides and oxynitrides, this method's mean error, and its root-mean-square error in a change, were: density 1% low and 5% (45 cases); Young's modulus 18% low and 21% (29 cases); index 1% high and 3% (34 cases); dielectric constant κ 3% low and 37% (76 cases); Tauc gap 13% low and 23% (31 cases, and 1 with no value). Over amorphous materials of all sorts, they were 1% high and 2% for 50 bond lengths, and 1% high and 13% for 53 coordination numbers. No formation energy or thermal conductivity was compared.", "properties": {"density": {"bar": "met", "least_change_taken_as_resolved": "12%"}, "Young's modulus": {"bar": "missed, with an error in a change of 21% (23% among films), against a bar of 11% and 64% for predicting no change", "least_change_taken_as_resolved": "26%"}, "refractive index": {"bar": "missed, with an error in a change of 4.1% among films, against a bar of 3.5% and 19% for predicting no change", "least_change_taken_as_resolved": "7%"}, "dielectric constant κ": {"bar": "missed, with an error in a change of 37% (45% among films), against a bar of 15% and 90% for predicting no change", "least_change_taken_as_resolved": "57%"}, "Tauc gap": {"bar": "missed, with an error in a change of 23%, against a bar of 9% and 39% for predicting no change", "least_change_taken_as_resolved": "26%"}, "mean bond length": {"bar": "missed, with an error in a change of 2.7% among films, against a bar of 2% and 22% for predicting no change", "least_change_taken_as_resolved": "4%"}, "mean coordination number": {"bar": "missed, with an error in a change of 13% (15% among films), against a bar of 10% and 69% for predicting no change", "least_change_taken_as_resolved": "17%"}}}, "atoms_in_the_cell": {"Al": 5, "Hf": 17, "N": 15, "O": 49, "Si": 7, "Zr": 8}, "density_g_per_cm3": 6.77, "youngs_modulus_gpa": 149.84, "mean_coordination": 5.622, "mean_bond_length_angstrom": 2.048, "formation_energy_ev_per_atom": -2.976, "bulk_modulus_gpa": 111.087, "shear_modulus_gpa": 58.752, "failures": [], "structure_from_the_learned_potential": {"cubic_cell_side_angstrom": 10.805, "positions_angstrom": {"Al": [[6.431, 7.664, 0.104], [8.519, 0.913, 4.592], [4.865, 9.801, 1.004], [5.502, 8.771, 6.566], [10.763, 1.047, 6.723]], "Hf": [[2.832, 9.07, 9.544], [5.477, 3.356, 8.088], [2.268, 3.531, 6.939], [0.964, 5.979, 10.188], [6.699, 4.169, 1.471], [2.246, 1.143, 4.095], [9.004, 8.908, 2.434], [3.496, 6.95, 1.174], [4.397, 6.194, 5.24], [7.439, 0.686, 7.466], [10.357, 5.755, 6.81], [7.584, 4.297, 4.557], [6.642, 7.271, 3.348], [6.178, 0.921, 2.778], [8.827, 8.578, 6.078], [4.011, 9.243, 3.946], [2.129, 1.377, 9.318]], "N": [[1.735, 7.766, 0.199], [4.506, 8.349, 10.627], [3.932, 4.751, 6.746], [9.328, 10.074, 0.55], [5.295, 3.307, 10.552], [4.253, 0.903, 3.698], [6.469, 2.974, 3.187], [8.232, 8.278, 4.197], [3.432, 0.035, 8.553], [5.59, 5.89, 0.805], [1.279, 10.374, 10.193], [3.1, 1.734, 5.991], [3.171, 5.542, 10.317], [5.474, 1.381, 7.115], [8.53, 6.835, 7.04]], "O": [[5.571, 8.299, 4.896], [8.428, 4.021, 0.307], [3.201, 9.394, 1.966], [5.689, 9.668, 2.648], [6.464, 3.581, 6.112], [1.865, 3.115, 3.377], [9.119, 0.046, 5.973], [2.53, 5.481, 2.301], [10.166, 1.597, 10.41], [0.011, 7.799, 5.982], [10.476, 5.898, 1.06], [0.021, 4.049, 10.307], [2.385, 7.957, 7.976], [3.466, 2.861, 8.528], [7.599, 5.398, 2.772], [9.361, 8.914, 8.399], [5.381, 5.28, 8.914], [2.049, 10.002, 4.526], [6.321, 5.888, 4.848], [4.029, 4.338, 4.238], [0.781, 0.623, 2.319], [0.063, 8.487, 2.579], [4.857, 0.852, 0.989], [1.513, 5.348, 8.11], [7.827, 0.148, 9.345], [7.002, 9.535, 7.003], [7.568, 7.308, 9.653], [2.951, 7.649, 5.089], [0.452, 1.761, 5.165], [4.144, 9.923, 6.206], [4.511, 7.271, 3.01], [4.078, 3.313, 1.946], [2.676, 2.091, 0.238], [9.647, 4.094, 7.562], [6.776, 0.862, 4.794], [4.836, 7.262, 7.104], [9.478, 5.07, 4.925], [10.193, 6.558, 8.989], [10.157, 3.364, 2.127], [7.343, 2.663, 8.543], [7.564, 1.193, 1.057], [9.469, 1.278, 7.957], [7.544, 7.772, 1.569], [8.795, 0.139, 3.056], [1.025, 4.558, 5.662], [6.525, 9.639, 0.243], [8.934, 2.606, 4.527], [0.706, 10.355, 7.273], [0.935, 2.205, 7.89]], "Si": [[4.78, 4.96, 10.422], [7.741, 10.661, 0.116], [9.949, 4.417, 0.86], [3.976, 0.58, 7.041], [3.08, 4.133, 2.928], [4.201, 2.335, 0.643], [8.782, 7.365, 8.636]], "Zr": [[10.157, 10.483, 9.37], [10.736, 3.586, 4.27], [1.659, 8.833, 6.211], [9.873, 1.261, 1.56], [5.083, 2.377, 5.098], [9.271, 3.04, 9.103], [1.232, 9.48, 1.374], [3.537, 6.125, 8.216]]}}, "structure_relaxed_by_dft": {"cubic_cell_side_angstrom": 10.768, "positions_angstrom": {"Al": [[6.38, 7.617, 0.085], [8.571, 0.907, 4.573], [4.859, 9.771, 1.04], [5.496, 8.735, 6.564], [10.742, 1.022, 6.672]], "Hf": [[2.817, 9.05, 9.537], [5.436, 3.36, 8.11], [2.224, 3.503, 6.919], [0.944, 5.98, 10.131], [6.664, 4.098, 1.492], [2.26, 1.128, 4.083], [8.907, 8.897, 2.363], [3.47, 6.924, 1.203], [4.395, 6.168, 5.237], [7.364, 0.739, 7.326], [10.35, 5.753, 6.742], [7.593, 4.274, 4.566], [6.595, 7.221, 3.307], [6.261, 0.865, 2.829], [8.801, 8.557, 6.009], [4.008, 9.221, 3.961], [2.064, 1.428, 9.367]], "N": [[1.73, 7.752, 0.229], [4.497, 8.32, 10.618], [3.96, 4.678, 6.755], [9.259, 10.08, 0.51], [5.261, 3.281, 10.497], [4.31, 0.841, 3.759], [6.496, 2.907, 3.226], [8.165, 8.261, 4.138], [3.369, 0.074, 8.587], [5.547, 5.862, 0.844], [1.246, 10.33, 10.185], [3.089, 1.719, 5.983], [3.131, 5.525, 10.289], [5.402, 1.402, 7.158], [8.48, 6.798, 6.963]], "O": [[5.545, 8.248, 4.903], [8.379, 4.014, 0.278], [3.199, 9.387, 1.978], [5.702, 9.576, 2.665], [6.49, 3.541, 6.102], [1.899, 3.067, 3.313], [9.277, 10.736, 5.839], [2.509, 5.448, 2.303], [10.19, 1.604, 10.31], [0.018, 7.772, 5.95], [10.42, 5.915, 1.026], [0.018, 4.053, 10.242], [2.359, 7.92, 7.987], [3.386, 2.87, 8.545], [7.571, 5.331, 2.751], [9.306, 8.863, 8.352], [5.357, 5.287, 8.931], [2.041, 9.963, 4.512], [6.3, 5.845, 4.817], [4.01, 4.306, 4.256], [0.701, 0.629, 2.343], [0.002, 8.485, 2.572], [4.887, 0.846, 1.066], [1.498, 5.323, 8.054], [7.775, 0.166, 9.235], [6.999, 9.527, 6.943], [7.516, 7.26, 9.593], [2.942, 7.618, 5.108], [0.523, 1.801, 5.167], [4.112, 9.873, 6.252], [4.462, 7.223, 3.038], [4.171, 3.337, 1.961], [2.677, 2.053, 0.35], [9.644, 4.069, 7.45], [6.852, 0.878, 4.956], [4.826, 7.227, 7.105], [9.485, 5.085, 4.856], [10.143, 6.521, 8.91], [10.119, 3.37, 2.082], [7.319, 2.689, 8.498], [7.513, 1.26, 0.984], [9.393, 1.282, 7.827], [7.502, 7.708, 1.533], [8.59, 0.181, 2.991], [1.078, 4.585, 5.594], [6.502, 9.625, 0.251], [8.972, 2.6, 4.514], [0.724, 10.318, 7.3], [0.898, 2.194, 7.874]], "Si": [[4.739, 4.94, 10.425], [7.679, 10.675, 0.044], [9.891, 4.428, 0.824], [3.918, 0.58, 7.069], [3.1, 4.111, 2.919], [4.221, 2.308, 0.676], [8.718, 7.314, 8.562]], "Zr": [[10.108, 10.442, 9.28], [10.741, 3.603, 4.212], [1.667, 8.801, 6.208], [9.806, 1.28, 1.496], [5.066, 2.374, 5.124], [9.248, 3.035, 9.005], [1.212, 9.453, 1.392], [3.527, 6.078, 8.19]]}}, "run_times": ["melt and quench on the learned potential PET-MAD-S 1.6 (with VASP's single points, to correct its pressure), 6 runs (98 to 104 atoms): 5,263 to 7,716 s each on 4 vCPUs (AMD EPYC).", "r²SCAN+rVV10 relaxation in VASP, 6 runs (98 to 104 atoms): 469 to 1,911 s each on 16 vCPUs (AMD EPYC).", "r²SCAN response to a field in VASP, 4 runs (98 to 104 atoms): 1,842 to 2,497 s each on 16 vCPUs (AMD EPYC).", "r²SCAN+rVV10 force constants in VASP, 4 runs (98 to 104 atoms): 479 to 687 s each on 16 vCPUs (AMD EPYC, Intel Xeon).", "r²SCAN+rVV10 elastic constants in VASP, 6 runs (98 to 104 atoms): 814 to 1,491 s each on 16 vCPUs (AMD EPYC, Intel Xeon).", "HSE06 levels in VASP, 4 runs (98 to 104 atoms): 234 to 259 s each on 16 vCPUs (AMD EPYC).", "r²SCAN optical spectrum in VASP, 4 runs (98 to 104 atoms): 742 to 1,141 s each on 16 vCPUs (AMD EPYC)."]}